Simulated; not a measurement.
{"formula": "Cu(SO2)2(PF6)2", "space_group": "Fdd2", "property": "band gap and magnetic moments under pressure", "method": {"name": "r²SCAN, from cells of slightly less and more volume with the shape and atoms relaxed, at 0 K", "program": "dft", "known_error": "In our tests of r²SCAN on nine mostly stiff crystals without moments, the gap's dE/d ln V was on average 1.0 eV from the measured one and its dE/dP 7 meV per GPa, though a soft crystal's error per GPa can be many times that, and those tests say nothing of a magnet's slopes."}, "notes": ["The remaining notes are on the crystal's structure and ground state.", "r²SCAN binds monovalent Cu in oxides too weakly against divalent Cu and the metal, by about 0.1 eV for each Cu atom in our test against measurement. So it makes Cu₂O unstable against CuO and Cu, though the real one is stable.", "r²SCAN can choose the wrong magnetic order, or give one to a crystal that really has none."], "caution": "Some of these results are doubtful; see the notes after them.", "values": {"gap_slope_with_pressure_meV_per_GPa": -17.6, "gap_slope_with_log_volume_eV": 0.25, "least_direct_gap_slope_with_log_volume_eV": 0.3, "log_moment_slope_with_log_volume": 0.0, "hydrostatic_bulk_modulus_GPa": 14.2}, "structure": {"cell": {"a": 14.464, "b": 17.765, "c": 8.763}, "sites": [["Cu", "8a", 0, 0, -0.0395], ["P", "16b", 0.0979, 0.1959, 0.9108], ["S", "16b", 0.0979, 0.1608, 0.4186], ["O", "16b", 0.0682, 0.1086, 0.3052], ["O", "16b", 0.0811, 0.4653, 0.6235], ["F", "16b", 0.0187, 0.2078, 0.0366], ["F", "16b", 0.0246, 0.1918, 0.7772], ["F", "16b", 0.0676, 0.4326, 0.0489], ["F", "16b", 0.0731, 0.4481, 0.3085], ["F", "16b", 0.1089, 0.2853, 0.8951], ["F", "16b", 0.0921, 0.1055, 0.9416]], "relaxed_in": "r²SCAN", "starting_structure": "a calculated one from the Open Quantum Materials Database"}, "ground_state": {"method": "r²SCAN", "program": "dft", "energy_above_hull_meV_per_atom": 34, "band_gap_eV": 1.49, "magnetic_order": "ferromagnetic", "kind_of_order_is_decided_in_this_method": false}, "notes_on_the_results": {"notes": ["With 2% less and more volume (steps of 0.02 in ln V), and the shape and atoms relaxed, in the same magnetic order, the pressure changes by +0.31 and −0.26 GPa, which is a bulk modulus of 14.2 GPa. Each 1% of volume changes a by 0.28%, b by 0.08% and c by 0.65%.", "The r²SCAN gap changes by −3 meV when squeezed and by +7 meV when stretched, so dE/d ln V is 0.25 eV and dE/dP is −17.6 meV per GPa. The two sides differ, so that slope is rough.", "The least direct gap changes by −4 meV when squeezed and by +8 meV when stretched, so its dE/d ln V is 0.30 eV and its dE/dP is −20.8 meV per GPa. The two sides differ, so that slope is rough.", "The integral of the spin density's size, which is 0.05 μB per atom, changes by −0.01% when squeezed and by +0.01% when stretched, so d ln m/d ln V is 0.00. The net moment doesn't change.", "Its elastic constants didn't settle whether the structure is mechanically stable, and these results are for it with its symmetry kept.", "A slope of under 1 eV in the volume is within the method's error, so even its sign is unsure.", "The remaining notes are on the crystal's structure and ground state.", "The crystal's relaxation moved far from the starting structure.", "The magnetic order is undecided, since the lowest states are too close to rank with confidence.", "Without a U, the gap in r²SCAN of a compound with moments on an open d shell can be several times too narrow."]}, "run_times": {"this_property": ["r²SCAN relaxation in a fixed cell, 8 runs (42 atoms, 105 k-points, spin-polarised): from 64 s (2 steps) to 6.1 min (7 steps) on 16 vCPUs, summing to 30 min.", "r²SCAN single point with band energies, 3 runs (42 atoms, 105 k-points, bands at 14 k-points, spin-polarised): 83 s to 2.0 min each on 16 vCPUs (Intel Xeon), summing to 4.9 min.", "Together these used 9.3 vCPU-hours."]}}